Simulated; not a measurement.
{"formula": "Cu2CdSnTe4", "space_group": "I-42m", "property": "point defect", "of": {"defect": "Cu vacancy"}, "method": {"name": "r²SCAN+rVV10 supercell at one k-point, searched from several starting structures in PBEsol, corrected for its size, and set against HSE06's band edges", "program": "VASP 6.6.1, with our DFT code for the band edges and the permittivity, and pydefect 0.10.1 for the correction", "known_error": "This sort of defect wasn't checked systematically, but donors' levels deeper than 0.1 eV were 0.4 eV from measured ones on average, and anion vacancies' 0.6 eV; formation energies were 0.5 eV off for Schottky and Frenkel pairs, nearly all in halides, and a like calculation of neutral oxygen vacancies was 0.8 eV off."}, "notes": ["The remaining notes are on the crystal's structure and ground state.", "r²SCAN+rVV10 puts Cu's and Ag's filled d levels too high, so such a compound's gap is typically 0.6 to 1.1 eV too narrow, and can close.", "With spin–orbit coupling a gap in r²SCAN+rVV10 is usually too narrow, so it needn't be nearer the real one than the gap without."], "caution": "Some of these results are doubtful; see the notes after them.", "values": {"host_band_gap_eV": 0.71, "stable_charges": [0, -1], "transition_levels": [{"charges": "0/-1", "above_valence_band_eV": 0.04, "below_conduction_band_eV": 0.67, "kind": "shallow acceptor"}], "formation_energy_with_fermi_level_at_valence_band_top_eV": {"0": 0.46, "-1": 0.49}, "formation_energy_with_fermi_level_in_mid_gap_eV": 0.14, "growth_for_these_energies": {"favours_the_defect": "most", "chemical_potentials_from_elements_at_0_K_eV": {"Cu": -0.15}, "in_equilibrium_with": ["the phases into which the crystal would decompose, in its place", "solid CdTe from the Materials Project", "solid Cu₅Sn₂Te₇ from the Materials Project", "solid Sn₄Te₅ (structure by analogy)"]}, "opposite_growth": {"chemical_potentials_from_elements_at_0_K_eV": {"Cu": 0.0}, "in_equilibrium_with": ["the phases into which the crystal would decompose, in its place", "elemental Cu"], "adds_to_formation_energy_eV": 0.15}}, "structure": {"cell": {"a": 6.218, "c": 12.299}, "sites": [["Cu", "4d", 0, 0.5, 0.25], ["Cd", "2a", 0, 0, 0], ["Sn", "2b", 0, 0, 0.5], ["Te", "8i", 0.2479, 0.2479, 0.358]], "relaxed_in": "r²SCAN+rVV10", "starting_structure": "a calculated one from the Materials Project"}, "ground_state": {"method": "r²SCAN+rVV10", "program": "our DFT code", "energy_above_hull_meV_per_atom": 12, "magnetic_order": "none"}, "notes_on_the_results": {"notes": ["Charges from +1 to −1 were calculated, in a supercell of 48 atoms whose images lie 11.6 Å apart. There, at one mean-value k-point, away from Γ, VASP relaxed six defect structures with PBEsol, and then, with r²SCAN+rVV10, the best at each charge that the defect held. A relaxation stops, often at its first step in the second functional, once it is predicted to gain under 4 meV more in the first or 8 meV in the second, and that gain is counted. One that runs out of steps may have up to 50 meV left. The size correction (after Kumagai and Oba) uses a static permittivity of 12.9 to 13.7 by axis, from our DFT code's perturbation theory with r²SCAN. That functional gives this crystal a direct gap of only 0.21 eV, so the permittivity is a rough one, from a coarse k-mesh that avoids the points of high symmetry.", "Aligned by the mean electrostatic potential, HSE06's valence-band top lies 0.39 eV below r²SCAN+rVV10's, and its conduction-band bottom 0.12 eV above r²SCAN+rVV10's, whose gap is 0.19 eV with the supercell's settings. Spin–orbit coupling is left out, and may narrow that gap by up to a few tenths of an eV. Unless it is said below, a deep level stays put while those edges move, so its depth changes by that edge's shift.", "The level (0/−1) is shallow: no deeper state of its hole was found by a search that began in PBEsol, and a hydrogen-like model with a calculated band mass of 0.45 free-electron masses binds it by roughly 0.036 eV.", "At a charge of −1, its 4 nearest Te (at first 2.57 Å away) move about 0.15 Å inwards.", "These energies put the crystal 12 meV per atom above its competing phases of other formulas, which is within the functional's error, so it is taken as level with them, which narrows the chemical potentials' range or fixes them.", "With the Fermi level less than 0.21 eV below the conduction-band bottom its energy is below zero, so it would form until it had pushed the Fermi level back."]}, "run_times": {"this_property": ["Our DFT code, r²SCAN single point, 2 runs (8 atoms): 9 s (36 k-points) and 13 s (144 k-points) on 4 vCPUs (AMD EPYC).", "Our DFT code, r²SCAN single point with band energies, 4 runs (8 atoms): from 9 s (5×5×5 k-mesh, bands at 3 k-points) to 23 s (5×5×5 k-mesh, bands at 61 k-points) on 4 vCPUs (AMD EPYC), summing to 54 s.", "Our DFT code, HSE06 single point with band energies, 2 runs (8 atoms, 75 k-points): 79 s (bands at 2 k-points) and 1.8 min (bands at 3 k-points) on 16 vCPUs (AMD EPYC).", "Our DFT code, HSE06 single point (8 atoms, 75 k-points): 40 s on 16 vCPUs (AMD EPYC).", "Our DFT code, r²SCAN DFPT permittivity and Born charges with their ground state (8 atoms, 32 k-points): 8.8 min on 4 vCPUs (AMD EPYC).", "Our DFT code, r²SCAN DFPT Γ-point phonons with their ground state (8 atoms, 32 k-points): 29 min on 4 vCPUs (AMD EPYC).", "pydefect, finite-size charge corrections, 5 runs: 2 to 3 s each on 4 vCPUs (AMD EPYC), summing to 14 s.", "Its runs, timed or not, include those on the perfect crystal, and any on an element, but not those behind its hull of competing phases."]}}